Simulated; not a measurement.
{"material": "amorphous SiO₂/largely crystalline HfO₂ with an oxide layer of 50% Dy and 50% Y", "family": "dipole layers between amorphous silica and largely crystalline hafnia", "design": {"dopant": "Dy", "codopant": "Y", "share": 50}, "added_cations_1e14_per_cm2": {"Dy": 3.63, "Y": 3.63}, "method": "Learned potentials made this structure. NEP89 quenched the two films, and PET-MAD relaxed them, and then, with every mass set to 25 u, melted the middle of the stack at 5000 K, held it at 3200 K for 4.5 ps, cooled it to 1400 K in 9 ps and then to 100 K, and relaxed it. r²SCAN in our DFT code at 500 eV (PAW, Γ point, dipole correction) then relaxed it for up to 12 steps, towards 0.12 eV/Å. Atoms tagged 0 stayed where the potentials put them, and those tagged 2 moved as one body. The undoped stacks' and crystalline oxides' values were calculated beforehand in our DFT code, with the same PAW files. A threshold shift is the vacuum step of a blank, which is the same stack with a layer of HfO₂, less this stack's. The learned potential is poor for open 4f shells, so it melted Y in place of Dy, and only the DFT relaxation tells the two apart. There Dy is trivalent, with its 4f electrons held in the core, so their levels are left out of the gap.", "check_against_measurements": "This method missed its check: for six elements, differences between mean shifts were 0.32 V off, where 0.25 was allowed and predicting no change gives 0.44. That supports a large change's direction, and not its size. The other quantities are unchecked. Measured with Dy alone, in other stacks: about −0.25 V from a 1 nm cap, of which an unknown share reached the interface (Van Elshocht et al., Journal of Vacuum Science and Technology B 27, 209, 2009). Measured with Y alone, in other stacks: −0.14 V for 0.1 nm of its oxide, and −0.22 V for 0.7 nm (Zheng et al., IEEE Transactions on Electron Devices, 2022).", "limits": "There is no silicon channel, gate metal or fixed charge, and the layer was put at the interface by hand. The potentials have no explicit long-range electrostatics. PET-MAD's energies favour large dipoles more than r²SCAN's do, so it probably exaggerates differences between layers. The slab's free faces can set its gap. The melt's height is fixed by an assumed volume for each oxide, which the added thickness mostly repeats.", "note": "This is one small glass. Its step scatters from glass to glass by 0.6 to 1.2 V, depending on the layer, so only the mean of many is a prediction. A state's shares are as our DFT code divides it among the atoms, and another division would give other shares.", "caution": "Some of these results are doubtful; see the notes after them.", "zero_of_the_shifts": "The blank only adds HfO₂ to HfO₂, which should shift nothing, yet its vacuum step lies 0.26 ± 0.05 V from that of the stack with no layer, for an unknown cause. So the zero of these shifts is unsure by about that much, and those from the blank were mostly more negative than the measured ones.", "threshold_shift_of_all_cells_V": {"mean": -0.301, "standard_error": 0.07, "cells": 128, "mean_from_the_stack_with_no_layer": -0.036}, "r2SCAN": {"vacuum_step_hafnia_less_silica_eV": -1.365, "slab_gap_eV": 3.948, "highest_filled_state_shares": {"O": 0.94, "Si": 0.03, "Hf": 0.0, "Dy": 0.01, "Y": 0.02}, "lowest_empty_state_shares": {"O": 0.4, "Si": 0.0, "Hf": 0.6, "Dy": 0.0, "Y": 0.0}, "threshold_shift_V": -0.03, "largest_force_left_eV_per_angstrom": 0.1, "dopants": {"Dy": {"effective_coordination_number": 5.18, "oxygen_bond_angstrom": 2.277, "share_of_its_oxygens_on_Si": 0.45, "share_of_its_oxygens_on_Hf": 0.64}, "Y": {"effective_coordination_number": 5.47, "oxygen_bond_angstrom": 2.275, "share_of_its_oxygens_on_Si": 0.57, "share_of_its_oxygens_on_Hf": 0.48}}, "Si_O_Si_bridges": 41, "oxygens_on_one_Si": 14, "O_O_bonds": 0}, "structure_from_the_learned_potentials": {"cell_angstrom": [10.5, 10.5, 29.0], "elements": "O O Si O Si O O O O O Si Si O O O O O O O Si O O Si O O O O O Si O O O O Si O Si O Si O O Si O O O Si O O O Si O Si Si Si Si Si O O O O O O O O O Si Si Si Si O Si O Si O O O Hf O O O O O O O Hf Hf O O O O O Hf Hf O O O O O O Hf Hf O O Hf O Hf O O Hf Hf O Hf Hf O O Hf O Hf O O Hf O O O O O O Hf O Hf O O Hf O O O Hf O Hf Hf O O Hf Hf O O Dy O O O Y Y Y Y Dy O O O O Dy O O O Dy O", "tags": "11101100100001111100010011001010101110101001101101000000001100000111111121221212111222211121221111211111122112211222122221212222112211121122211211111111111111111111", "positions_angstrom": [[8.676, 3.762, 14.776], [10.361, 4.763, 9.57], [1.259, 0.773, 9.135], [2.556, 7.418, 8.58], [7.542, 3.471, 13.596], [10.34, 1.974, 12.884], [2.048, 0.667, 7.753], [3.734, 3.728, 5.819], [1.33, 9.705, 9.667], [0.396, 8.59, 7.536], [4.088, 7.032, 8.23], [5.14, 9.681, 6.701], [4.251, 5.845, 7.142], [9.043, 7.176, 14.029], [0.223, 6.064, 12.15], [0.953, 8.246, 13.839], [0.352, 7.338, 9.891], [8.948, 10.344, 15.542], [7.866, 5.01, 7.43], [4.957, 4.532, 6.504], [5.914, 10.472, 7.902], [8.154, 10.468, 9.278], [1.022, 4.642, 8.393], [4.654, 8.32, 7.44], [8.749, 1.922, 10.755], [6.372, 8.738, 10.032], [7.579, 8.41, 7.731], [7.849, 2.363, 8.17], [3.591, 0.368, 14.299], [9.134, 9.117, 5.659], [3.66, 9.401, 13.648], [1.551, 3.405, 7.481], [7.096, 4.299, 9.809], [1.189, 8.236, 8.884], [9.135, 10.274, 12.581], [10.205, 6.06, 10.584], [7.911, 4.42, 12.336], [7.139, 3.821, 8.25], [2.1, 3.746, 12.115], [9.204, 5.132, 5.287], [2.606, 3.326, 10.585], [6.347, 9.361, 5.625], [3.873, 10.435, 6.028], [2.293, 4.545, 9.488], [5.563, 7.48, 10.678], [7.524, 7.031, 5.544], [7.171, 1.52, 16.667], [10.266, 1.279, 8.712], [2.306, 0.413, 6.169], [4.158, 3.036, 10.878], [7.704, 5.474, 5.882], [7.001, 9.549, 8.725], [0.225, 5.644, 5.675], [2.143, 3.384, 5.94], [7.676, 8.526, 6.106], [5.615, 3.677, 7.721], [6.231, 4.824, 5.475], [2.024, 1.841, 5.436], [4.92, 6.611, 9.496], [1.857, 1.909, 10.115], [0.423, 7.21, 5.219], [0.58, 5.734, 7.269], [1.295, 9.807, 5.504], [1.266, 4.502, 5.11], [0.193, 8.676, 5.944], [4.417, 8.047, 13.274], [7.452, 5.268, 11.043], [8.754, 1.455, 9.209], [8.628, 6.289, 10.645], [8.986, 1.369, 12.263], [4.385, 7.98, 11.662], [0.109, 6.899, 13.584], [9.184, 6.851, 22.055], [9.562, 6.085, 17.92], [7.435, 9.604, 23.828], [5.687, 8.315, 23.449], [4.035, 1.703, 20.256], [2.189, 4.331, 21.865], [4.11, 1.698, 17.222], [3.939, 1.921, 23.887], [9.342, 0.742, 18.177], [7.097, 8.408, 16.123], [4.11, 8.446, 16.467], [9.191, 3.073, 23.453], [0.436, 0.487, 22.354], [5.693, 4.323, 21.868], [0.44, 1.921, 23.882], [7.603, 6.061, 20.263], [0.968, 8.747, 16.928], [0.477, 3.191, 19.999], [9.185, 8.316, 23.447], [9.284, 2.042, 19.747], [3.932, 9.606, 23.823], [7.436, 7.164, 23.875], [1.8, 0.856, 18.16], [4.943, 1.227, 14.401], [2.796, 0.207, 15.72], [2.989, 3.34, 15.026], [7.436, 5.732, 22.349], [7.592, 10.0, 17.288], [7.334, 1.735, 20.197], [1.961, 6.211, 18.152], [3.791, 5.076, 18.414], [2.458, 3.527, 18.441], [2.119, 7.392, 19.858], [3.934, 7.166, 23.875], [3.936, 4.361, 23.82], [2.053, 1.963, 19.837], [3.862, 10.083, 17.584], [0.432, 9.607, 23.819], [3.935, 5.734, 22.349], [0.376, 4.597, 18.476], [5.395, 3.831, 18.581], [7.441, 1.919, 23.89], [3.937, 0.487, 22.361], [0.438, 4.362, 23.816], [5.695, 2.811, 20.223], [5.69, 9.574, 21.87], [2.187, 6.854, 22.051], [5.691, 3.07, 23.455], [2.189, 1.602, 22.066], [2.897, 9.003, 19.035], [5.686, 6.848, 22.058], [0.388, 5.91, 20.215], [2.184, 9.577, 21.865], [9.189, 4.326, 21.865], [2.19, 3.073, 23.451], [5.69, 1.598, 22.073], [5.514, 7.102, 15.697], [0.364, 8.375, 19.914], [9.187, 1.602, 22.069], [7.438, 0.485, 22.362], [0.42, 0.688, 20.257], [4.149, 5.832, 16.677], [5.957, 8.105, 13.82], [2.186, 8.318, 23.444], [3.763, 6.048, 20.152], [2.239, 2.264, 16.534], [0.436, 5.736, 22.343], [7.441, 4.36, 23.823], [9.181, 9.577, 21.868], [9.124, 7.079, 19.649], [0.3, 9.728, 18.453], [0.437, 7.166, 23.871], [6.327, 6.33, 11.519], [0.935, 3.595, 13.938], [0.614, 5.809, 14.718], [6.02, 3.662, 14.063], [2.56, 1.148, 13.308], [8.823, 5.804, 15.862], [9.257, 2.127, 16.353], [0.622, 0.032, 13.926], [4.127, 2.921, 13.021], [2.227, 7.256, 15.956], [6.761, 5.607, 15.99], [0.599, 3.772, 16.635], [9.101, 3.407, 18.322], [3.865, 6.856, 14.228], [5.599, 2.805, 16.172], [0.668, 1.661, 15.36], [8.77, 8.79, 18.506], [7.704, 1.91, 13.133], [7.934, 9.096, 14.093], [5.766, 10.034, 18.062]]}, "structure_after_r2SCAN": {"cell_angstrom": [10.5, 10.5, 29.0], "elements": "O O Si O Si O O O O O Si Si O O O O O O O Si O O Si O O O O O Si O O O O Si O Si O Si O O Si O O O Si O O O Si O Si Si Si Si Si O O O O O O O O O Si Si Si Si O Si O Si O O O Hf O O O O O O O Hf Hf O O O O O Hf Hf O O O O O O Hf Hf O O Hf O Hf O O Hf Hf O Hf Hf O O Hf O Hf O O Hf O O O O O O Hf O Hf O O Hf O O O Hf O Hf Hf O O Hf Hf O O Dy O O O Y Y Y Y Dy O O O O Dy O O O Dy O", "tags": "11101100100001111100010011001010101110101001101101000000001100000111111121221212111222211121221111211111122112211222122221212222112211121122211211111111111111111111", "positions_angstrom": [[8.616, 3.88, 14.702], [10.346, 4.732, 9.553], [1.26, 0.78, 9.132], [2.556, 7.418, 8.58], [7.504, 3.556, 13.524], [10.326, 2.064, 12.766], [2.048, 0.667, 7.753], [3.734, 3.728, 5.819], [1.323, 9.711, 9.663], [0.396, 8.59, 7.536], [4.088, 7.032, 8.23], [5.14, 9.681, 6.701], [4.251, 5.845, 7.142], [8.976, 7.286, 13.883], [0.131, 6.026, 12.105], [0.912, 8.296, 13.665], [0.369, 7.322, 9.886], [8.798, 10.413, 15.434], [7.866, 5.01, 7.43], [4.957, 4.532, 6.504], [5.914, 10.472, 7.902], [8.175, 10.456, 9.255], [1.022, 4.642, 8.393], [4.654, 8.32, 7.44], [8.658, 1.97, 10.712], [6.373, 8.763, 10.038], [7.579, 8.41, 7.731], [7.849, 2.363, 8.17], [3.544, 0.427, 14.162], [9.134, 9.117, 5.659], [3.596, 9.477, 13.48], [1.551, 3.405, 7.481], [7.054, 4.315, 9.797], [1.189, 8.236, 8.884], [9.119, 10.351, 12.499], [10.164, 6.051, 10.526], [7.925, 4.478, 12.267], [7.139, 3.821, 8.25], [2.079, 3.815, 12.049], [9.204, 5.132, 5.287], [2.596, 3.361, 10.542], [6.347, 9.361, 5.625], [3.873, 10.435, 6.028], [2.294, 4.593, 9.462], [5.553, 7.498, 10.646], [7.524, 7.031, 5.544], [7.059, 1.59, 16.576], [10.267, 1.292, 8.727], [2.306, 0.413, 6.169], [4.147, 3.078, 10.823], [7.704, 5.474, 5.882], [7.001, 9.549, 8.725], [0.225, 5.644, 5.675], [2.143, 3.384, 5.94], [7.676, 8.526, 6.106], [5.615, 3.677, 7.721], [6.231, 4.824, 5.475], [2.024, 1.841, 5.436], [4.973, 6.605, 9.456], [1.858, 1.938, 10.086], [0.423, 7.21, 5.219], [0.58, 5.734, 7.269], [1.295, 9.807, 5.504], [1.266, 4.502, 5.11], [0.193, 8.676, 5.944], [4.33, 8.107, 13.142], [7.433, 5.319, 10.986], [8.745, 1.453, 9.193], [8.591, 6.33, 10.512], [8.959, 1.447, 12.21], [4.302, 7.985, 11.537], [0.039, 6.963, 13.475], [9.057, 6.797, 21.836], [9.453, 6.118, 17.766], [7.308, 9.55, 23.61], [5.56, 8.261, 23.23], [3.91, 1.624, 20.038], [2.062, 4.277, 21.647], [4.01, 1.726, 17.068], [3.812, 1.867, 23.669], [9.236, 0.773, 18.003], [7.028, 8.437, 15.977], [4.021, 8.511, 16.294], [9.064, 3.018, 23.235], [0.309, 0.433, 22.136], [5.566, 4.269, 21.65], [0.313, 1.867, 23.664], [7.482, 6.056, 20.059], [0.853, 8.801, 16.72], [0.359, 3.19, 19.815], [9.058, 8.262, 23.229], [9.166, 2.058, 19.565], [3.805, 9.551, 23.604], [7.309, 7.11, 23.657], [1.694, 0.86, 17.984], [4.89, 1.282, 14.313], [2.705, 0.246, 15.553], [2.896, 3.411, 14.923], [7.309, 5.678, 22.13], [7.487, 10.052, 17.142], [7.209, 1.71, 19.985], [1.849, 6.229, 17.961], [3.67, 5.091, 18.227], [2.356, 3.533, 18.293], [2.003, 7.396, 19.671], [3.807, 7.112, 23.656], [3.809, 4.307, 23.602], [1.927, 1.962, 19.655], [3.757, 10.12, 17.43], [0.305, 9.553, 23.601], [3.808, 5.68, 22.13], [0.247, 4.606, 18.3], [5.271, 3.836, 18.392], [7.314, 1.865, 23.671], [3.81, 0.433, 22.142], [0.311, 4.308, 23.598], [5.556, 2.746, 19.992], [5.563, 9.52, 21.652], [2.06, 6.8, 21.832], [5.564, 3.016, 23.237], [2.062, 1.548, 21.848], [2.803, 8.99, 18.85], [5.559, 6.794, 21.84], [0.271, 5.905, 20.024], [2.057, 9.523, 21.646], [9.062, 4.272, 21.647], [2.062, 3.019, 23.232], [5.563, 1.544, 21.855], [5.421, 7.165, 15.548], [0.262, 8.372, 19.702], [9.06, 1.548, 21.851], [7.311, 0.43, 22.143], [0.298, 0.68, 20.058], [4.06, 5.913, 16.538], [5.868, 8.19, 13.683], [2.058, 8.264, 23.226], [3.649, 6.032, 19.963], [2.135, 2.292, 16.387], [0.309, 5.682, 22.125], [7.314, 4.306, 23.605], [9.054, 9.523, 21.65], [8.996, 7.102, 19.48], [0.176, 9.743, 18.26], [0.31, 7.112, 23.652], [6.324, 6.374, 11.514], [0.858, 3.698, 13.85], [0.52, 5.905, 14.647], [5.971, 3.735, 13.952], [2.528, 1.225, 13.174], [8.695, 5.947, 15.731], [9.144, 2.168, 16.182], [0.624, 0.082, 13.784], [4.075, 2.997, 12.948], [2.14, 7.291, 15.814], [6.648, 5.66, 15.847], [0.517, 3.798, 16.478], [8.981, 3.434, 18.159], [3.776, 6.914, 14.086], [5.508, 2.871, 16.061], [0.574, 1.694, 15.218], [8.651, 8.827, 18.356], [7.705, 1.982, 13.123], [7.854, 9.176, 13.95], [5.656, 10.076, 17.907]]}, "notes_on_the_results": {"known_limit": "Where our DFT code holds a lanthanide's 4f shell in the core, it uses pslibrary's PAW files with an added f projector. That projector was set by agreement with VASP, so a repeat in VASP isn't wholly independent. "}, "run_times": ["melt and quench of 2 cells with the learned potential PET-MAD, 64 runs (164 atoms): 2,441 to 5,552 s each on 4 vCPUs (AMD EPYC, Intel Xeon).", "r²SCAN relaxation in our DFT code, 128 runs (164 atoms): 108 to 2,228 s each on 16 vCPUs (AMD EPYC, Intel Xeon).", "HSE06 single point in our DFT code, 4 runs (164 atoms): 458 to 1,429 s each on 16 vCPUs (AMD EPYC, Intel Xeon)."]}